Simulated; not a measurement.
{"series": "Wet etching of In(OH)₂(H₂O)–PH₂, with 6 further water molecules", "what_changes": "the etchant", "about": "These values are gathered from the members' own records, and the series may have further members that aren't given here. A pair of members is compared in the methods that have both. The methods disagree on it if two put it in opposite orders, each by more than any stated margin, and it's otherwise too close to tell if one is within that margin. Signs are counted likewise. A percentage is null where the mean size is within the margin. Agreement between methods doesn't show that they're right.", "quantities": [{"quantity": "the free-energy barrier at 25 °C, in kJ/mol, as the largest rise from the separate reactants, their complex or an intermediate", "methods_and_checks": ["Each cluster is a free molecule, whose name gives the bond that breaks after a dash, or as atoms 1 and 2 of its SMILES, and one step's rate isn't a film's etch rate. The functionals' values are def2-TZVPD single points by PySCF 2.15.1, in SMD water unless another continuum is named, on B3LYP-D4's structures, which a learned potential proposed, and with B3LYP-D4's vibrations. Any CCSD(T) is Psi4 1.11's DLPNO, with MP2's correction to the basis limit and ωB97M-V's solvation. The separate reactants are the cluster alone, and the etchant with its waters, each at 1 mol/L but for water, which is pure. Every method's barrier is along the path whose top is the lowest found by ωB97M-V, though it may start from a minimum beside that path, and every method's highest free energy is on that same path, which needn't be the lowest by the other methods. These calculations missed their check against measurements. ωB97M-V's barriers are 13 kJ/mol (17%) off on average for molecules in water, and order 49 of 53 clearly different pairs rightly, but its differences are about as far off as the measured ones are large. Against films' etch rates it's 27 kJ/mol (30%) off for Si, Ge and their compounds, and 44 (54%) too low for metals' oxides. It orders only 24 of 35 clear pairs of films rightly, and wrongly makes nitride faster than silica in dilute HF, and Ge slower than Si in H₂O₂.", "A metal starts with at most four neighbours here, fewer than it has in many solids, and so may react far more easily than its film. Its levels include its uptake of water, which is taken to be fast, so they aren't like for like with a nonmetal's. It can take up only the case's own few waters, which it shares with any second metal, so it may still have too few.", {"for": ["OH⁻", "H₃O⁺ (hydrolysis)"], "about": "Water's own path also runs in such a bath, so a barrier above water's doesn't mean that this etchant slows the step."}, {"for": ["H₂O₂, as an oxidant"], "about": "In our oxidations by peroxides, ωB97M-V is on average 14 kJ/mol (about 12% of the barrier) above CCSD(T) at 100 highest saddles whose O–O is over 1.7 Å, by up to 49, but on average level with it at 292 shorter ones. So a barrier with a long O–O is probably too high, and its choice between two mechanisms with unlike O–O lengths is unreliable."}, {"for": ["H₂O₂, as an oxidant"], "about": "The products' complex is the lowest oxidised form that was found, which may lie further steps beyond the last saddle."}], "members": [{"member": "water", "note": "Hydrolysis.", "ωB97M-V": 96.3, "PBE0-D3(BJ)": 79.3, "r²SCAN-D4": 84.1, "LC-ωPBE-D3(BJ)": 73.0, "ωB97M-V in C-PCM": 110.5}, {"member": "OH⁻", "note": "Hydrolysis.", "ωB97M-V": 99.3, "PBE0-D3(BJ)": 107.8, "r²SCAN-D4": 97.8, "LC-ωPBE-D3(BJ)": 100.4, "ωB97M-V in C-PCM": 98.5}, {"member": "H₃O⁺ (hydrolysis)", "note": "Hydrolysis.", "ωB97M-V": 88.0, "PBE0-D3(BJ)": 67.4, "r²SCAN-D4": 71.8, "LC-ωPBE-D3(BJ)": 65.0, "ωB97M-V in C-PCM": 94.8}, {"member": "HF", "note": "Binding first.", "ωB97M-V": 90.4, "PBE0-D3(BJ)": 88.0, "r²SCAN-D4": 77.3, "LC-ωPBE-D3(BJ)": 75.1, "ωB97M-V in C-PCM": 100.7}, {"member": "H₂O₂, as an oxidant", "note": "Oxidation in several steps.", "ωB97M-V": 123.3, "PBE0-D3(BJ)": 110.4, "r²SCAN-D4": 61.2, "LC-ωPBE-D3(BJ)": 149.1, "ωB97M-V in C-PCM": 129.2}], "agreement": {"margin": 4.0, "all methods": {"on_each_member's_sign": {"agree": 5, "disagree": 0}, "on_each_pair's_order": {"agree": 1, "disagree": 6, "too_close_to_tell": 3}}, "PBE0-D3(BJ) against ωB97M-V": {"on_each_member's_sign": {"agree": 5, "disagree": 0}, "on_each_pair's_order": {"agree": 6, "disagree": 1, "too_close_to_tell": 3}, "mean_difference": -8.88, "mean_absolute_difference_as_percent_of_the_mean_size": 12.3, "mean_absolute_difference_in_changes_between_members_as_percent_of_their_mean_size": 91.6}, "r²SCAN-D4 against ωB97M-V": {"on_each_member's_sign": {"agree": 5, "disagree": 0}, "on_each_pair's_order": {"agree": 4, "disagree": 4, "too_close_to_tell": 2}, "mean_difference": -21.0, "mean_absolute_difference_as_percent_of_the_mean_size": 21.1, "mean_absolute_difference_in_changes_between_members_as_percent_of_their_mean_size": 157.5}, "LC-ωPBE-D3(BJ) against ωB97M-V": {"on_each_member's_sign": {"agree": 5, "disagree": 0}, "on_each_pair's_order": {"agree": 7, "disagree": 0, "too_close_to_tell": 3}, "mean_difference": -6.94, "mean_absolute_difference_as_percent_of_the_mean_size": 17.8, "mean_absolute_difference_in_changes_between_members_as_percent_of_their_mean_size": 153.8}, "ωB97M-V in C-PCM against ωB97M-V": {"on_each_member's_sign": {"agree": 5, "disagree": 0}, "on_each_pair's_order": {"agree": 6, "disagree": 0, "too_close_to_tell": 4}, "mean_difference": 7.28, "mean_absolute_difference_as_percent_of_the_mean_size": 7.6, "mean_absolute_difference_in_changes_between_members_as_percent_of_their_mean_size": 43.3}}}, {"quantity": "the path's highest free energy above the separate reactants at 25 °C, in kJ/mol", "methods_and_checks": ["Each cluster is a free molecule, whose name gives the bond that breaks after a dash, or as atoms 1 and 2 of its SMILES, and one step's rate isn't a film's etch rate. The functionals' values are def2-TZVPD single points by PySCF 2.15.1, in SMD water unless another continuum is named, on B3LYP-D4's structures, which a learned potential proposed, and with B3LYP-D4's vibrations. Any CCSD(T) is Psi4 1.11's DLPNO, with MP2's correction to the basis limit and ωB97M-V's solvation. The separate reactants are the cluster alone, and the etchant with its waters, each at 1 mol/L but for water, which is pure. Every method's barrier is along the path whose top is the lowest found by ωB97M-V, though it may start from a minimum beside that path, and every method's highest free energy is on that same path, which needn't be the lowest by the other methods. These calculations missed their check against measurements. ωB97M-V's barriers are 13 kJ/mol (17%) off on average for molecules in water, and order 49 of 53 clearly different pairs rightly, but its differences are about as far off as the measured ones are large. Against films' etch rates it's 27 kJ/mol (30%) off for Si, Ge and their compounds, and 44 (54%) too low for metals' oxides. It orders only 24 of 35 clear pairs of films rightly, and wrongly makes nitride faster than silica in dilute HF, and Ge slower than Si in H₂O₂.", "A metal starts with at most four neighbours here, fewer than it has in many solids, and so may react far more easily than its film. Its levels include its uptake of water, which is taken to be fast, so they aren't like for like with a nonmetal's. It can take up only the case's own few waters, which it shares with any second metal, so it may still have too few.", {"for": ["OH⁻", "H₃O⁺ (hydrolysis)"], "about": "Water's own path also runs in such a bath, so a barrier above water's doesn't mean that this etchant slows the step."}, {"for": ["H₂O₂, as an oxidant"], "about": "In our oxidations by peroxides, ωB97M-V is on average 14 kJ/mol (about 12% of the barrier) above CCSD(T) at 100 highest saddles whose O–O is over 1.7 Å, by up to 49, but on average level with it at 292 shorter ones. So a barrier with a long O–O is probably too high, and its choice between two mechanisms with unlike O–O lengths is unreliable."}, {"for": ["H₂O₂, as an oxidant"], "about": "The products' complex is the lowest oxidised form that was found, which may lie further steps beyond the last saddle."}], "members": [{"member": "water", "ωB97M-V": 77.3, "PBE0-D3(BJ)": 55.2, "r²SCAN-D4": 51.8, "LC-ωPBE-D3(BJ)": 55.3, "ωB97M-V in C-PCM": 74.6}, {"member": "OH⁻", "ωB97M-V": 59.2, "PBE0-D3(BJ)": 61.6, "r²SCAN-D4": 49.0, "LC-ωPBE-D3(BJ)": 63.7, "ωB97M-V in C-PCM": 35.9}, {"member": "H₃O⁺ (hydrolysis)", "ωB97M-V": 42.1, "PBE0-D3(BJ)": 29.0, "r²SCAN-D4": 20.0, "LC-ωPBE-D3(BJ)": 30.5, "ωB97M-V in C-PCM": 28.8}, {"member": "HF", "ωB97M-V": 38.4, "PBE0-D3(BJ)": 39.5, "r²SCAN-D4": 20.4, "LC-ωPBE-D3(BJ)": 26.9, "ωB97M-V in C-PCM": 33.6}, {"member": "H₂O₂, as an oxidant", "ωB97M-V": 101.3, "PBE0-D3(BJ)": 84.2, "r²SCAN-D4": 26.5, "LC-ωPBE-D3(BJ)": 128.2, "ωB97M-V in C-PCM": 89.3}], "agreement": {"margin": 4.0, "all methods": {"on_each_member's_sign": {"agree": 5, "disagree": 0}, "on_each_pair's_order": {"agree": 5, "disagree": 3, "too_close_to_tell": 2}}, "PBE0-D3(BJ) against ωB97M-V": {"on_each_member's_sign": {"agree": 5, "disagree": 0}, "on_each_pair's_order": {"agree": 8, "disagree": 1, "too_close_to_tell": 1}, "mean_difference": -9.76, "mean_absolute_difference_as_percent_of_the_mean_size": 17.5, "mean_absolute_difference_in_changes_between_members_as_percent_of_their_mean_size": 41.7}, "r²SCAN-D4 against ωB97M-V": {"on_each_member's_sign": {"agree": 5, "disagree": 0}, "on_each_pair's_order": {"agree": 6, "disagree": 2, "too_close_to_tell": 2}, "mean_difference": -30.1, "mean_absolute_difference_as_percent_of_the_mean_size": 47.3, "mean_absolute_difference_in_changes_between_members_as_percent_of_their_mean_size": 84.9}, "LC-ωPBE-D3(BJ) against ωB97M-V": {"on_each_member's_sign": {"agree": 5, "disagree": 0}, "on_each_pair's_order": {"agree": 8, "disagree": 1, "too_close_to_tell": 1}, "mean_difference": -2.74, "mean_absolute_difference_as_percent_of_the_mean_size": 24.0, "mean_absolute_difference_in_changes_between_members_as_percent_of_their_mean_size": 70.7}, "ωB97M-V in C-PCM against ωB97M-V": {"on_each_member's_sign": {"agree": 5, "disagree": 0}, "on_each_pair's_order": {"agree": 8, "disagree": 0, "too_close_to_tell": 2}, "mean_difference": -11.2, "mean_absolute_difference_as_percent_of_the_mean_size": 17.6, "mean_absolute_difference_in_changes_between_members_as_percent_of_their_mean_size": 30.9}}}, {"quantity": "the free energy of the whole reaction with the neutral reagent, between separate molecules with no explicit water at 25 °C, in kJ/mol", "methods_and_checks": ["Each cluster is a free molecule, whose name gives the bond that breaks after a dash, or as atoms 1 and 2 of its SMILES, and one step's rate isn't a film's etch rate. The functionals' values are def2-TZVPD single points by PySCF 2.15.1, in SMD water unless another continuum is named, on B3LYP-D4's structures, which a learned potential proposed, and with B3LYP-D4's vibrations. Any CCSD(T) is Psi4 1.11's DLPNO, with MP2's correction to the basis limit and ωB97M-V's solvation. The separate reactants are the cluster alone, and the etchant with its waters, each at 1 mol/L but for water, which is pure.", "Against eight measured equilibria, ωB97M-V's net reactions are 28 kJ/mol (109%) too favourable for the four in which HF replaces a borate's OH, and 6 (47%) off on average for the rest.", {"for": ["HF"], "about": "Against the NBS tables (Wagman et al., J. Phys. Chem. Ref. Data 11, Suppl. 2, 1982), ωB97M-V in SMD hydrates a lone HF 14 kJ/mol (43%) too weakly, and a water 4 kJ/mol (16%) too strongly, which by itself makes the side with HF too high."}], "members": [{"member": "water", "ωB97M-V": 22.1, "PBE0-D3(BJ)": 33.1, "r²SCAN-D4": 24.9, "LC-ωPBE-D3(BJ)": 20.2, "CCSD(T)": 21.9, "ωB97M-V in C-PCM": 24.3}, {"member": "HF", "ωB97M-V": -19.4, "PBE0-D3(BJ)": -7.4, "r²SCAN-D4": -18.3, "LC-ωPBE-D3(BJ)": -23.5, "CCSD(T)": -17.1, "ωB97M-V in C-PCM": -15.3}, {"member": "H₂O₂, as an oxidant", "ωB97M-V": -296.6, "PBE0-D3(BJ)": -282.3, "r²SCAN-D4": -287.9, "LC-ωPBE-D3(BJ)": -300.1, "CCSD(T)": -305.8, "ωB97M-V in C-PCM": -290.0}], "agreement": {"margin": 4.0, "all methods": {"on_each_member's_sign": {"agree": 3, "disagree": 0}, "on_each_pair's_order": {"agree": 3, "disagree": 0}}, "PBE0-D3(BJ) against ωB97M-V": {"on_each_member's_sign": {"agree": 3, "disagree": 0}, "on_each_pair's_order": {"agree": 3, "disagree": 0}, "mean_difference": 12.4, "mean_absolute_difference_as_percent_of_the_mean_size": 11.0, "mean_absolute_difference_in_changes_between_members_as_percent_of_their_mean_size": 1.0}, "r²SCAN-D4 against ωB97M-V": {"on_each_member's_sign": {"agree": 3, "disagree": 0}, "on_each_pair's_order": {"agree": 3, "disagree": 0}, "mean_difference": 4.2, "mean_absolute_difference_as_percent_of_the_mean_size": 3.7, "mean_absolute_difference_in_changes_between_members_as_percent_of_their_mean_size": 2.4}, "LC-ωPBE-D3(BJ) against ωB97M-V": {"on_each_member's_sign": {"agree": 3, "disagree": 0}, "on_each_pair's_order": {"agree": 3, "disagree": 0}, "mean_difference": -3.17, "mean_absolute_difference_as_percent_of_the_mean_size": 2.8, "mean_absolute_difference_in_changes_between_members_as_percent_of_their_mean_size": 0.7}, "CCSD(T) against ωB97M-V": {"on_each_member's_sign": {"agree": 3, "disagree": 0}, "on_each_pair's_order": {"agree": 3, "disagree": 0}, "mean_difference": -2.37, "mean_absolute_difference_as_percent_of_the_mean_size": 3.5, "mean_absolute_difference_in_changes_between_members_as_percent_of_their_mean_size": 3.6}, "ωB97M-V in C-PCM against ωB97M-V": {"on_each_member's_sign": {"agree": 3, "disagree": 0}, "on_each_pair's_order": {"agree": 3, "disagree": 0}, "mean_difference": 4.3, "mean_absolute_difference_as_percent_of_the_mean_size": 3.8, "mean_absolute_difference_in_changes_between_members_as_percent_of_their_mean_size": 1.4}}}]}